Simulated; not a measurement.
{"material": "amorphous SiO₂/largely crystalline HfO₂ with an oxide layer of Ge, at 10.9×10¹⁴ cations/cm²", "family": "thinner and thicker dipole layers between amorphous silica and largely crystalline hafnia", "design": {"dopant": "Ge", "codopant": null, "share": 50, "cations": 12}, "added_cations_1e14_per_cm2": {"Ge": 10.88}, "method": "Learned potentials made this structure. NEP89 quenched the two films, and PET-MAD relaxed them, and then, with every mass set to 25 u, melted the middle of the stack at 5000 K, held it at 3200 K for 4.5 ps, cooled it to 1400 K in 9 ps and then to 100 K, and relaxed it. r²SCAN at 500 eV (PAW, Γ point, dipole correction) then relaxed it for up to 12 steps, towards 0.12 eV/Å. Atoms tagged 0 stayed where the potentials put them, and those tagged 2 moved as one body. The undoped stacks' and crystalline oxides' values were calculated beforehand in the DFT code, with the same PAW files. A threshold shift is the vacuum step of a blank, which is the same stack with a layer of HfO₂, less this stack's. The blank's layer has as many cations as this one. What HSE06 adds to the blank is taken from a blank with eight. No cell was tested for whether bonds still join the silica to the hafnia.", "check_against_measurements": "At this dose the method failed its check. With La, Al and Y, mean shifts from the blank were 0.37 V off, where predicting no shift gives 0.29, though the three came out in the measured order. From the stack with no layer, which wasn't the check's zero, they were 0.20 V off. The measured values were interpolated or scaled from other doses, and the other elements and quantities are unchecked at this one. No measured shift was compared for Ge.", "limits": "There is no silicon channel, gate metal or fixed charge, and the layer was put at the interface by hand. The potentials have no explicit long-range electrostatics. PET-MAD's energies favour large dipoles more than r²SCAN's do, so it probably exaggerates differences between layers. The slab's free faces can set its gap. The melt's height is fixed by an assumed volume for each oxide, which the added thickness mostly repeats.", "note": "This is one small glass. Its step scatters from glass to glass by 0.6 to 1.2 V, depending on the layer, so only the mean of many is a prediction. A state's shares are as the DFT code divides it among the atoms, and another division would give other shares.", "zero_of_the_shifts": "The blank only adds HfO₂ to HfO₂, which should shift nothing, yet its vacuum step lies 0.41 ± 0.05 V from that of the stack with no layer, for an unknown cause. So the zero of these shifts is unsure by about that much, and those from the blank were mostly more negative than the measured ones. This layer's mean shift is negative from the blank and positive from the stack with no layer, so the calculation doesn't show which way it moves a threshold.", "threshold_shift_of_all_cells_V": {"mean": -0.323, "standard_error": 0.074, "cells": 127, "mean_from_the_stack_with_no_layer": 0.088}, "r2SCAN": {"vacuum_step_hafnia_less_silica_eV": -1.756, "slab_gap_eV": 3.619, "highest_filled_state_shares": {"O": 0.95, "Si": 0.0, "Hf": 0.04, "Ge": 0.0}, "lowest_empty_state_shares": {"O": 0.57, "Si": 0.02, "Hf": 0.08, "Ge": 0.32}, "threshold_shift_V": -0.268, "largest_force_left_eV_per_angstrom": 0.109, "dopants": {"Ge": {"effective_coordination_number": 4.32, "oxygen_bond_angstrom": 1.784, "share_of_its_oxygens_on_Si": 0.31, "share_of_its_oxygens_on_Hf": 0.36}}, "Si_O_Si_bridges": 42, "oxygens_on_one_Si": 12, "O_O_bonds": 0}, "structure_from_the_learned_potentials": {"cell_angstrom": [10.5, 10.5, 30.0], "elements": "O Si Si Si O O O Si O O O O O O O Si O O Si Si O O Si O O Si O O Si O Si O Si O Si O O O Si O O O O O Si Si O O O Si O O O O Si O O Si O O O O O Si O Si O Si Si Si O O O O O Hf O Hf O O Hf Hf Hf Hf Hf O O O Hf O O O O Hf O Hf O O O O O O O O O O O O O Hf O Hf Hf O Hf Hf O O O O Hf Hf O O O Hf O O Hf O Hf Hf Hf O O O Hf O O O O Hf O O O Ge Ge Ge O O O O Ge Ge O O O O Ge Ge O O O Ge O O O O Ge O Ge Ge O O O O Ge O O O", "tags": "111010100110101011000100100011101000011111101111011010101000010100111010111121111111212121222221221212221222122122211111211122211122221122122121111111111111111111111111111111111111", "positions_angstrom": [[3.774, 6.72, 13.09], [7.004, 8.036, 10.05], [3.049, 9.385, 11.619], [6.634, 8.382, 7.259], [6.742, 4.64, 11.147], [3.826, 2.789, 8.574], [10.396, 9.511, 13.012], [9.465, 2.589, 8.027], [0.504, 2.255, 7.563], [2.924, 9.439, 13.27], [10.042, 8.64, 10.475], [0.215, 10.23, 7.521], [1.841, 4.278, 18.241], [9.564, 5.928, 5.84], [4.209, 10.487, 11.236], [0.152, 10.073, 5.885], [0.18, 3.483, 11.546], [5.768, 7.018, 10.028], [8.408, 1.641, 5.59], [4.251, 2.934, 7.035], [5.741, 6.997, 7.261], [5.871, 2.134, 11.624], [5.97, 5.375, 7.182], [7.142, 5.053, 6.118], [7.299, 8.325, 11.656], [5.689, 0.572, 5.852], [8.088, 7.968, 6.716], [10.138, 7.206, 8.15], [9.529, 2.384, 11.168], [3.251, 7.904, 10.979], [5.808, 5.394, 10.072], [8.391, 1.663, 7.225], [2.651, 2.728, 9.686], [6.766, 9.087, 8.701], [2.854, 0.858, 5.898], [1.548, 0.157, 5.226], [4.211, 0.313, 5.182], [1.638, 1.429, 9.592], [9.778, 7.22, 9.703], [6.255, 3.875, 13.611], [4.26, 5.315, 10.68], [9.888, 0.806, 11.302], [1.766, 4.083, 9.607], [4.683, 4.481, 6.735], [0.064, 9.845, 11.451], [7.654, 7.694, 13.168], [7.729, 9.047, 14.087], [9.18, 2.502, 9.599], [3.076, 2.492, 5.973], [6.79, 3.374, 12.163], [10.384, 5.887, 10.354], [6.43, 4.784, 8.618], [8.192, 7.038, 9.65], [9.149, 4.119, 7.631], [3.348, 6.363, 11.577], [2.651, 0.53, 7.508], [1.63, 9.922, 11.102], [9.586, 7.378, 6.617], [9.504, 0.503, 5.192], [8.792, 3.213, 5.191], [6.974, 1.133, 5.002], [3.336, 2.525, 11.127], [6.045, 9.573, 6.346], [4.398, 1.522, 11.807], [5.433, 1.809, 6.889], [8.686, 4.574, 6.137], [10.38, 2.877, 16.454], [8.107, 1.173, 16.265], [0.914, 4.748, 10.825], [1.196, 0.878, 8.142], [8.287, 2.759, 12.136], [10.424, 8.464, 5.719], [6.47, 2.904, 19.058], [2.887, 0.241, 19.968], [1.643, 2.503, 21.275], [8.455, 6.506, 19.419], [10.243, 1.15, 23.183], [3.149, 4.107, 20.978], [3.872, 8.263, 18.987], [8.361, 2.543, 21.291], [4.92, 1.198, 19.797], [10.236, 4.079, 20.927], [10.157, 8.986, 20.803], [6.773, 9.228, 20.849], [6.743, 4.929, 24.572], [1.43, 4.99, 21.382], [4.994, 8.881, 24.936], [5.058, 2.523, 21.359], [4.994, 7.513, 23.466], [4.679, 4.925, 17.959], [3.238, 3.678, 22.986], [6.743, 6.396, 23.177], [10.246, 3.678, 22.989], [10.242, 4.927, 24.575], [3.241, 1.149, 23.181], [8.708, 1.211, 19.701], [4.99, 3.632, 24.936], [1.495, 8.877, 24.938], [6.73, 5.134, 16.156], [10.242, 6.397, 23.182], [6.759, 7.847, 19.353], [1.495, 3.631, 24.948], [1.492, 0.82, 24.998], [8.493, 0.824, 24.997], [4.98, 7.714, 21.312], [8.489, 6.075, 24.995], [6.75, 3.676, 22.989], [4.994, 0.822, 24.99], [9.766, 6.622, 16.768], [4.993, 2.263, 23.465], [6.75, 8.926, 22.983], [1.477, 1.629, 19.41], [1.492, 7.512, 23.463], [1.492, 6.074, 24.996], [8.493, 7.514, 23.464], [3.096, 9.114, 17.3], [5.017, 5.068, 21.04], [6.772, 0.395, 19.628], [2.696, 3.496, 15.928], [1.492, 8.199, 21.208], [10.243, 10.174, 24.569], [3.346, 9.011, 20.862], [1.664, 7.227, 17.807], [8.436, 5.087, 20.925], [3.244, 6.398, 23.181], [6.745, 10.178, 24.568], [10.245, 8.927, 22.982], [8.553, 10.214, 21.143], [6.71, 3.92, 20.864], [8.575, 7.668, 21.209], [1.492, 2.265, 23.472], [8.495, 2.267, 23.47], [3.242, 10.174, 24.568], [8.498, 3.632, 24.947], [0.098, 0.216, 19.851], [6.689, 5.421, 19.174], [3.242, 4.926, 24.573], [6.746, 1.148, 23.178], [4.996, 10.228, 21.198], [4.994, 6.074, 24.998], [8.496, 8.881, 24.939], [5.008, 6.56, 19.578], [3.242, 8.926, 22.981], [4.999, 2.705, 16.86], [1.481, 1.2, 14.639], [0.12, 8.125, 17.315], [6.476, 4.221, 17.716], [9.036, 3.983, 16.285], [3.039, 5.959, 19.846], [4.248, 5.379, 15.169], [10.204, 2.718, 19.451], [9.148, 7.031, 13.408], [3.055, 6.598, 14.691], [9.358, 9.609, 14.389], [9.673, 8.237, 18.873], [9.368, 4.907, 14.861], [6.645, 0.464, 15.99], [3.509, 2.786, 19.252], [5.108, 0.983, 16.552], [2.978, 0.426, 14.179], [3.394, 7.923, 15.79], [6.512, 6.682, 13.717], [4.584, 0.128, 17.983], [1.43, 2.292, 16.045], [7.788, 2.746, 16.002], [4.082, 1.514, 13.405], [8.4, 4.479, 17.863], [1.179, 9.553, 17.327], [10.072, 6.553, 14.927], [8.654, 0.885, 17.736], [5.908, 5.283, 14.61], [1.558, 5.869, 18.893], [9.156, 0.642, 15.139], [10.415, 5.734, 19.506], [3.808, 0.081, 15.698], [10.247, 8.486, 15.428], [3.458, 3.655, 17.553], [2.022, 1.506, 17.49], [1.329, 6.273, 14.659], [1.946, 5.572, 11.749]]}, "structure_after_r2SCAN": {"cell_angstrom": [10.5, 10.5, 30.0], "elements": "O Si Si Si O O O Si O O O O O O O Si O O Si Si O O Si O O Si O O Si O Si O Si O Si O O O Si O O O O O Si Si O O O Si O O O O Si O O Si O O O O O Si O Si O Si Si Si O O O O O Hf O Hf O O Hf Hf Hf Hf Hf O O O Hf O O O O Hf O Hf O O O O O O O O O O O O O Hf O Hf Hf O Hf Hf O O O O Hf Hf O O O Hf O O Hf O Hf Hf Hf O O O Hf O O O O Hf O O O Ge Ge Ge O O O O Ge Ge O O O O Ge Ge O O O Ge O O O O Ge O Ge Ge O O O O Ge O O O", "tags": "111010100110101011000100100011101000011111101111011010101000010100111010111121111111212121222221221212221222122122211111211122211122221122122121111111111111111111111111111111111111", "positions_angstrom": [[3.946, 6.496, 12.954], [7.022, 7.974, 10.036], [3.13, 9.232, 11.424], [6.634, 8.382, 7.259], [6.78, 4.556, 11.127], [3.826, 2.789, 8.574], [10.624, 9.291, 12.924], [9.465, 2.589, 8.027], [0.504, 2.255, 7.563], [3.088, 9.205, 13.066], [10.026, 8.545, 10.452], [0.215, 10.23, 7.521], [2.203, 3.832, 18.117], [9.564, 5.928, 5.84], [4.265, 10.355, 11.013], [0.152, 10.073, 5.885], [0.211, 3.396, 11.55], [5.782, 6.958, 10.078], [8.408, 1.641, 5.59], [4.251, 2.934, 7.035], [5.741, 6.997, 7.261], [5.936, 2.019, 11.392], [5.97, 5.375, 7.182], [7.142, 5.053, 6.118], [7.387, 8.181, 11.647], [5.689, 0.572, 5.852], [8.088, 7.968, 6.716], [10.138, 7.206, 8.15], [9.598, 2.262, 11.156], [3.287, 7.734, 10.832], [5.837, 5.329, 10.069], [8.391, 1.663, 7.225], [2.668, 2.679, 9.694], [6.766, 9.087, 8.701], [2.854, 0.858, 5.898], [1.548, 0.157, 5.226], [4.211, 0.313, 5.182], [1.632, 1.399, 9.598], [9.761, 7.132, 9.685], [6.296, 3.621, 13.517], [4.274, 5.168, 10.564], [9.983, 0.688, 11.303], [1.767, 4.02, 9.605], [4.683, 4.481, 6.735], [0.162, 9.719, 11.382], [7.817, 7.457, 13.105], [7.971, 8.775, 14.058], [9.225, 2.423, 9.596], [3.076, 2.492, 5.973], [6.836, 3.216, 12.046], [10.356, 5.787, 10.322], [6.43, 4.784, 8.618], [8.174, 6.957, 9.58], [9.149, 4.119, 7.631], [3.392, 6.221, 11.47], [2.651, 0.53, 7.508], [1.704, 9.775, 10.931], [9.586, 7.378, 6.617], [9.504, 0.503, 5.192], [8.792, 3.213, 5.191], [6.974, 1.133, 5.002], [3.373, 2.404, 11.117], [6.045, 9.573, 6.346], [4.491, 1.366, 11.644], [5.433, 1.809, 6.889], [8.686, 4.574, 6.137], [10.709, 2.617, 16.293], [8.415, 0.835, 16.137], [0.904, 4.673, 10.813], [1.196, 0.878, 8.142], [8.326, 2.602, 12.087], [10.424, 8.464, 5.719], [6.821, 2.39, 18.867], [3.229, -0.365, 19.693], [2.022, 1.925, 21.096], [8.789, 5.942, 19.192], [10.598, 0.568, 23.0], [3.499, 3.571, 20.806], [4.251, 7.761, 18.769], [8.708, 1.99, 21.118], [5.269, 0.645, 19.63], [10.574, 3.542, 20.749], [10.483, 8.417, 20.643], [7.116, 8.664, 20.675], [7.098, 4.347, 24.388], [1.775, 4.419, 21.228], [5.349, 8.299, 24.753], [5.41, 1.972, 21.175], [5.349, 6.931, 23.282], [4.998, 4.455, 17.843], [3.594, 3.096, 22.802], [7.098, 5.814, 22.994], [10.601, 3.096, 22.805], [10.597, 4.345, 24.391], [3.596, 0.567, 22.997], [9.057, 0.658, 19.564], [5.345, 3.049, 24.753], [1.85, 8.295, 24.754], [6.953, 4.772, 16.048], [10.597, 5.815, 22.998], [7.107, 7.307, 19.168], [1.85, 3.048, 24.765], [1.847, 0.238, 24.815], [8.848, 0.242, 24.814], [5.332, 7.168, 21.134], [8.844, 5.493, 24.812], [7.105, 3.094, 22.805], [5.349, 0.24, 24.807], [10.076, 6.18, 16.602], [5.348, 1.681, 23.281], [7.105, 8.344, 22.799], [1.807, 1.061, 19.246], [1.847, 6.93, 23.279], [1.847, 5.492, 24.812], [8.848, 6.932, 23.28], [3.384, 8.777, 17.201], [5.354, 4.526, 20.873], [7.118, -0.149, 19.486], [3.057, 3.039, 15.785], [1.834, 7.653, 21.027], [10.598, 9.592, 24.385], [3.691, 8.432, 20.665], [1.971, 6.773, 17.678], [8.779, 4.532, 20.73], [3.6, 5.816, 22.998], [7.1, 9.595, 24.384], [10.6, 8.344, 22.798], [8.888, 9.649, 20.994], [7.047, 3.385, 20.686], [8.91, 7.107, 21.045], [1.847, 1.683, 23.289], [8.85, 1.685, 23.286], [3.597, 9.592, 24.384], [8.853, 3.05, 24.763], [0.435, -0.335, 19.725], [7.008, 4.881, 19.049], [3.597, 4.344, 24.389], [7.102, 0.566, 22.994], [5.316, 9.671, 21.012], [5.35, 5.492, 24.815], [8.851, 8.298, 24.755], [5.348, 6.033, 19.387], [3.597, 8.344, 22.797], [5.348, 2.312, 16.696], [1.724, 0.882, 14.472], [0.428, 7.669, 17.18], [6.786, 3.729, 17.541], [9.343, 3.671, 16.102], [3.372, 5.503, 19.746], [4.426, 5.159, 15.105], [10.556, 2.173, 19.284], [9.314, 6.763, 13.269], [3.24, 6.343, 14.552], [9.615, 9.299, 14.314], [9.96, 7.732, 18.716], [9.567, 4.574, 14.644], [6.976, 0.115, 15.806], [3.84, 2.251, 19.069], [5.43, 0.602, 16.341], [3.232, 0.142, 14.022], [3.567, 7.686, 15.616], [6.692, 6.446, 13.691], [4.952, -0.292, 17.766], [1.714, 1.925, 15.898], [8.086, 2.413, 15.909], [4.318, 1.249, 13.255], [8.711, 4.134, 17.69], [1.448, 9.117, 17.241], [10.274, 6.22, 14.75], [8.961, 0.468, 17.587], [6.08, 5.023, 14.546], [1.907, 5.42, 18.768], [9.487, 0.357, 15.018], [10.765, 5.235, 19.372], [4.101, -0.242, 15.504], [10.455, 8.121, 15.325], [3.785, 3.202, 17.415], [2.266, 1.046, 17.303], [1.532, 5.959, 14.507], [1.96, 5.505, 11.699]]}, "run_times": ["melt and quench of 2 cells with the learned potential PET-MAD, 64 runs (180 atoms): 3,212 to 9,440 s each on 4 vCPUs (AMD EPYC, Intel Xeon).", "r²SCAN relaxation, 128 runs (180 atoms): 86 to 940 s each on 16 vCPUs (AMD EPYC, Intel Xeon).", "HSE06 single point, 4 runs (180 atoms): 495 to 1,134 s each on 16 vCPUs (AMD EPYC)."]}